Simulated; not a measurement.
{"formula": "C14H18N12NiO8", "space_group": "P-1", "property": "orbital make-up of the electronic states", "method": {"name": "r²SCAN+rVV10, with Löwdin's projections of the states", "program": "our DFT code", "known_error": "In our tests on 61 crystals, our DFT code and VASP agreed within 0.05 eV on a centre and 1 point on a share nine times in ten, but another choice of orbitals often changes a share by 10 to 60% of itself, and typically moves a centre by 0.1 eV, or by 0.3 for an early metal's d and 0.7 for a metal's p."}, "notes": ["Our DFT code projects the states on free atoms' orbitals, made orthogonal by Löwdin's method, and our own script averages over energy, so counts and shares are approximate.", "A shell's centre is the mean energy of the middle 80% of its filled states, over all its element's atoms, and its marks are the means around their 10% and 90% points. Its count includes its share of the bonds, so a formally empty shell has one too.", "What a shell has below the lowest energy that is counted, as in the 2s bands of N, O and F, is left out, so its count can be short.", "Energies are from the valence-band top, and states are counted down to −12 eV. A shell may have gaps between its marks, so its centre is a mean and needn't be a level. Weight in a distant band can pull a mark far out, and the centre too.", "The shares of the highest filled and the lowest empty state are means over any states that are degenerate with them. Those within 0.3 eV can differ, since a flatter band nearby can outweigh that state.", "The rest of the states lies in shells that aren't named, such as most elements' outer s, or in no orbital, as between the atoms. Most metals' empty p shells aren't projected on, so their neighbours' counts and shares take in part of that weight.", "The remaining notes are on the crystal's structure and ground state.", "Without a U, the gap in r²SCAN+rVV10 of a compound with moments on an open d shell can be several times too narrow.", "r²SCAN+rVV10 can choose the wrong magnetic order, or give one to a crystal that really has none."], "caution": "The crystal's structure or ground state is in some doubt; see the notes after the results.", "values": {"filled_shells": {"Ni 3d": {"electrons_per_atom": 8.3, "centre_eV": -1.28, "lower_mark_eV": -4.3, "upper_mark_eV": -0.2}, "C 2p": {"electrons_per_atom": 2.4, "centre_eV": -6.02, "lower_mark_eV": -9.6, "upper_mark_eV": -2.0}, "O 2p": {"electrons_per_atom": 4.9, "centre_eV": -4.02, "lower_mark_eV": -8.0, "upper_mark_eV": -1.4}, "N 2p": {"electrons_per_atom": 3.1, "centre_eV": -4.86, "lower_mark_eV": -9.9, "upper_mark_eV": -1.9}, "H 1s": {"electrons_per_atom": 0.5, "centre_eV": -6.75, "lower_mark_eV": -8.9, "upper_mark_eV": -4.0}}, "shares_within_0.3_eV_of_the_valence_band_top_percent": {"Ni 3d": 48, "O 2p": 30, "N 2p": 11, "C 2p": 4, "H 1s": 1, "the rest": 6}, "shares_within_0.3_eV_of_the_conduction_band_bottom_percent": {"N 2p": 57, "C 2p": 38, "Ni 3d": 1, "the rest": 3}, "shares_of_the_highest_filled_state_percent": {"Ni 3d": 38, "N 2p": 24, "O 2p": 19, "C 2p": 7, "H 1s": 3, "the rest": 9}, "shares_of_the_lowest_empty_state_percent": {"N 2p": 57, "C 2p": 40, "the rest": 3}, "other_spins_edge_below_the_valence_band_top_eV": 0.3, "other_spins_edge_above_the_conduction_band_bottom_eV": 0.01, "top_and_bottom_have_opposite_spins": false}, "structure": {"cell": {"a": 7.37, "b": 8.361, "c": 8.564, "alpha": 73.66, "beta": 84.05, "gamma": 88.18}, "sites": [["Ni", "1a", 0, 0, 0], ["C", "2i", 0.014, 0.8676, 0.3616], ["C", "2i", 0.0636, 0.7627, 0.5078], ["C", "2i", 0.1676, 0.7005, 0.2231], ["C", "2i", 0.2123, 0.5942, 0.3716], ["C", "2i", 0.307, 0.438, 0.3763], ["C", "2i", 0.3274, 0.8611, 0.84], ["C", "2i", 0.4707, 0.1146, 0.2214], ["O", "2i", 0.0898, 0.1943, 0.0722], ["O", "2i", 0.2483, 0.7333, 0.8326], ["O", "2i", 0.2596, 0.9764, 0.8959], ["O", "2i", 0.317, 0.3864, 0.8456], ["N", "2i", 0.0678, 0.837, 0.2189], ["N", "2i", 0.1624, 0.6258, 0.5142], ["N", "2i", 0.332, 0.3756, 0.2488], ["N", "2i", 0.3666, 0.3331, 0.5123], ["N", "2i", 0.4068, 0.2301, 0.3132], ["N", "2i", 0.4308, 0.2019, 0.4702], ["H", "2i", -0.0229, 0.2512, 0.1001], ["H", "2i", 0.0728, 0.0248, 0.6425], ["H", "2i", 0.0192, 0.7869, 0.6238], ["H", "2i", 0.1685, 0.2742, -0.0155], ["H", "2i", 0.2108, 0.6729, 0.1088], ["H", "2i", 0.3217, 0.3711, 0.7367], ["H", "2i", 0.3031, 0.5058, 0.8304], ["H", "2i", 0.3905, 0.1344, 0.1178], ["H", "2i", 0.4503, -0.0112, 0.3017]], "relaxed_in": "r²SCAN+rVV10", "starting_structure": "a measured one from the Crystallography Open Database"}, "ground_state": {"method": "r²SCAN+rVV10", "program": "our DFT code", "energy_above_hull_meV_per_atom": 232, "magnetic_order": "ferromagnetic", "kind_of_order_is_decided_in_this_method": false}, "notes_on_the_results": {"notes": ["The remaining notes are on the crystal's structure and ground state.", "Its volume ends 8% smaller and its cell's c ends 6% shorter than in the measured structure from which it began. The calculation leaves out thermal and zero-point expansion.", "The magnetic order is undecided, since the lowest states are too close to rank with confidence. The spins lie 7.4 Å or more apart and hardly couple, so they would be paramagnetic at all but the lowest temperatures."]}, "run_times": {"this_property": ["Our DFT code, r²SCAN+rVV10 single point with density of states (53 atoms, 36 k-points, 392-point k-mesh for the density of states, spin-polarised): 4.9 min on 16 vCPUs (AMD EPYC)."]}}